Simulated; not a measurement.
{"formula": "KCr3(SO4)2(OH)6", "space_group": "R-3m", "property": "refractive index and optical absorption", "method": {"name": "r²SCAN+U by independent particles, moved to HSE06's gap, without excitons, local fields, phonons or spin–orbit coupling", "program": "dft", "known_error": "We have no test on magnets, and in our tests on 54 other crystals with direct gaps over 1.2 eV, it missed the refractive index measured below the gap by 3% on average."}, "notes": ["In a magnet one shift for all transitions is crude, and those within an ion's own shell, which colour many such crystals, are missing.", "The onsets share the error of HSE06's gap. In our tests on 44 magnetic insulators of 3d metals, HSE06 missed the measured gap, mostly an edge of absorption, by 0.7 eV on average, and was usually too wide.", "Coordinates of k are in the reciprocal axes of the conventional cell.", "The remaining notes are on the crystal's structure and ground state.", "In our tests on oxides, the gap in r²SCAN with a U missed measured ones by 0.5 eV on average, and was about as often too wide as too narrow.", "r²SCAN+U can choose the wrong magnetic order, or give one to a crystal that really has none."], "caution": "Some of these results are doubtful; see the notes after them.", "structure": {"cell": {"a": 7.244, "c": 17.184}, "sites": [["K", "3a", 0, 0, 0], ["Cr", "9d", 0.5, 0, 0.5], ["H", "18h", 0.1358, 0.8642, 0.5557], ["S", "6c", 0, 0, 0.3055], ["O", "6c", 0, 0, 0.3904], ["O", "18h", 0.1119, 0.8881, 0.7232], ["O", "18h", 0.1277, 0.8723, 0.1354]], "relaxed_in": "r²SCAN+U (U = 1 eV on Cr)", "starting_structure": "a calculated one from the Materials Project"}, "values": {"refractive_index_at_long_wavelengths": 1.71, "electronic_permittivity": 2.92, "refractive_index_at_589_nm": 1.73, "refractive_index_at_589_nm_by_polarisation": {"across c": 1.74, "along c": 1.71}, "birefringence_at_long_wavelengths": 0.024, "birefringence_at_589_nm": 0.027, "abbe_number": 50, "onset_of_direct_absorption_at_1_per_μm_eV": 5.2, "onset_above_band_gap_eV": 0.74, "onset_of_direct_absorption_at_10_per_μm_eV": 6.23, "direct_absorption_at_589_nm_per_μm": 0, "efficiency_of_an_ideal_solar_cell_0.5_μm_thick_by_direct_absorption_percent": 0.0}, "ground_state": {"method": "r²SCAN+U", "program": "dft", "energy_above_hull_meV_per_atom": 0, "magnetic_order": "ferrimagnetic", "kind_of_order_is_decided_in_this_method": false}, "notes_on_the_results": {"notes": ["Every transition is moved up by 1.66 eV, which makes the least direct gap 4.50 eV, as in HSE06. The band gap in HSE06 is 4.45 eV, and without phonons nothing is absorbed between the two.", "The transition across r²SCAN+U's least direct gap, at the zone-boundary point k = (0, 0, 1.5), is forbidden or nearly so: its Kane energy 2|p|²/m is under 0.01 eV. The first transition at that point whose mean Kane energy is 1 eV or more lies 1.70 eV higher.", "Direct absorption that is under 1 per μm, but can still matter in a thick piece, begins at the least direct gap of 4.50 eV.", "Some polarisation reaches 1 per μm at 5.17 eV, and at 5.49 eV all of them do, a spread of 0.32 eV. By axis, it is first reached at 5.19 eV across c and 5.45 eV along c.", "Up to 11 eV, the mean ε₂, smoothed, has peaks of 1.7 at 7.2 eV, 2.3 at 7.9 eV and 3.0 at 8.6 eV.", "The order of its spins splits polarisations that the given structure makes alike, so the spread of the onsets is unsure, and the birefringence may owe something to that order.", "The remaining notes are on the crystal's structure and ground state.", "The magnetic order is undecided, since the lowest states are too close to rank with confidence.", "The gap depends on the order: in r²SCAN+U and on the same k-points, another state, with opposed spins and no net moment, has a gap that is 0.29 eV wider."]}, "run_times": {"this_property": ["HSE06 single point with band energies (26 atoms, 3×3×3 k-mesh, bands at 5 k-points, spin-polarised): 45 s on 16 vCPUs (AMD EPYC).", "r²SCAN+U single point with independent-particle optics, 2 runs (26 atoms, 6×6×6 k-mesh, spin-polarised): 50 s (1 k-point for the optics, 52 empty bands) and 18 min (79 empty bands) on 16 vCPUs (AMD EPYC).", "Together these used 5.2 vCPU-hours."]}}